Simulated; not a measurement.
{"material": "monolayer h-BN on Mo(100)", "family": "monolayer boron nitride on conductors", "design": {"channel": "h-BN", "contact": "Mo", "face": "(100)"}, "system": "monolayer h-BN on Mo(100)", "channel": "h-BN", "contact": "Mo", "contact_structure": "bcc", "contact_face": "(100)", "method": "One unstrained sheet on a slab of the contact, relaxed in r²SCAN+rVV10 by our DFT code, with 0.1 eV of Gaussian smearing, from a structure that the learned potential PET-MAD had chosen and relaxed. The free sheet's HSE06 band edges, with spin–orbit shifts from r²SCAN in VASP, are placed by the electrostatic potential at the sheet's innermost atoms. The values are the cells' weighted mean.", "check_against_measurements": {"summary": "Against published spectra on nine clean conductors (graphite, and faces of Cu, Ni, Pt, Ir, Rh and Ru, such as those of Fernandez et al.), the hole barriers were all too low, by 0.49 eV on average. The change from one contact to another was 0.40 eV off (root mean square), against 0.93 for predicting no change, or 0.39 against 0.52 without Ni. Rh counts at the upper of its two bands, and Ru at an upper band that was read by eye from a figure of Brugger et al. (2008). With the value that they state, the change is 1.14 eV off, against 1.44. A tenth measured contact gave no result. The other properties, the metallic compounds and the layered conductors but graphite weren't compared. These figures are from single relaxations, with no second start close to the contact.", "properties": {"hole barrier": {"bar": "missed, with an error in a change of 1.14 eV if Ru counts at its source's own value, against a bar of 0.40 and 1.44 for predicting no change, though the least resolved change rests on the 0.40 eV that its upper band gives", "least_change_taken_as_resolved": "0.4 eV"}}}, "known_limit": "A grown sheet's large moiré, with its tightly and loosely bound regions, isn't represented. Free h-BN's calculated conduction edge lies at Γ and near the vacuum level, so it is probably a diffuse state outside the sheet, which a contact would move. It was shifted rigidly all the same. The barrier to the sheet's own band at K is about 0.5 eV higher.", "limits": "This is an ideal, clean and static contact to an undoped sheet, unlike a metal that is evaporated straight onto one. The free sheet's edges are moved rigidly, which leaves out the contact's screening of the gap and the mixing of their states. Barriers read from transistors can be far lower. Only pure Fe, Co and Ni have spin, and no charge density wave is looked for, though a contact's free top layer can relax into one. The sheet can shift one thin slab's work function by up to about 0.3 eV.", "caution": "Some of these results are doubtful; see the notes after them.", "definitions": "The electron barrier is the sheet's conduction edge less the Fermi level, and the hole barrier the Fermi level less its valence edge. The spacing is between the two facing planes of atoms. The work of separation parts the two without letting either relax.", "free_sheet": {"structure": "honeycomb", "lattice_A": [2.499, 2.499], "ionisation_energy_eV": 6.576, "electron_affinity_eV": 0.955}, "values": {"electron_barrier_eV": 1.875, "hole_barrier_eV": 3.746, "work_function_of_slab_underside_eV": 3.919, "vacuum_level_change_on_adding_sheet_eV": -0.602, "rigid_work_of_separation_J_per_m2": 1.462, "spacing_between_outer_planes_A": 2.3}, "cells": [{"contact_thickness": "6 planes", "contact_strains": [0.012, -0.0262], "area_A2": 48.69, "weight": 0.5, "values": {"electron_barrier_eV": 1.879, "hole_barrier_eV": 3.742, "work_function_of_slab_underside_eV": 3.883, "vacuum_level_change_on_adding_sheet_eV": -0.586, "rigid_work_of_separation_J_per_m2": 1.454, "spacing_between_outer_planes_A": 2.312}, "largest_force_eV_per_A": 0.012, "structure_from_learned_potential": {"cell_A": [[0.0, 4.329, 0.0], [-11.247, -2.165, 0.0], [0.0, 0.0, 24.275]], "symbols": ["B", "N", "B", "N", "B", "N", "B", "N", "B", "N", "B", "N", "B", "N", "B", "N", "B", "N", "Mo", "Mo", "Mo", "Mo", "Mo", "Mo", "Mo", "Mo", "Mo", "Mo", "Mo", "Mo", "Mo", "Mo", "Mo", "Mo", "Mo", "Mo", "Mo", "Mo", "Mo", "Mo", "Mo", "Mo", "Mo", "Mo", "Mo", "Mo", "Mo", "Mo"], "positions_A": [[-20.478, 0.873, 16.83], [-20.476, 2.314, 16.989], [-17.981, 0.907, 17.144], [-17.981, 2.326, 17.275], [-19.206, 3.032, 16.971], [-19.211, 4.489, 17.001], [-15.484, 0.872, 16.815], [-15.485, 2.314, 16.981], [-16.759, 3.033, 16.958], [-16.752, 4.49, 16.992], [-12.975, 0.88, 17.144], [-12.982, 2.318, 17.193], [-14.219, 3.03, 16.964], [-14.222, 4.479, 17.012], [-10.497, 0.865, 16.939], [-10.494, 2.317, 17.007], [-11.741, 3.046, 17.141], [-11.734, 4.482, 17.184], [-2.343, 2.198, 14.732], [0.106, 0.025, 14.736], [-6.742, 2.045, 14.887], [-4.479, 0.059, 14.694], [-9.012, 0.064, 14.697], [-0.009, 2.168, 13.278], [-9.008, 2.171, 13.255], [-4.485, 2.17, 13.253], [-2.237, 0.005, 13.28], [-6.747, -0.011, 13.305], [-8.998, 0.0, 11.584], [-6.748, 2.165, 11.584], [-2.25, 2.165, 11.584], [-11.247, 2.165, 11.584], [-4.499, 0.0, 11.584], [-6.748, 0.0, 10.079], [-4.499, 2.165, 10.079], [-11.247, 0.0, 10.079], [-8.998, 2.165, 10.079], [-2.25, 0.0, 10.079], [-4.499, 0.0, 8.374], [-2.25, 2.165, 8.374], [-8.998, 0.0, 8.374], [-6.748, 2.165, 8.374], [0.0, 0.0, 8.374], [-2.25, 0.0, 7.0], [-11.247, 0.0, 7.0], [-6.748, 0.0, 7.0], [-4.499, 2.165, 7.0], [-8.998, 2.165, 7.0]]}, "structure_after_dft": {"cell_A": [[0.0, 4.329, 0.0], [-11.247, -2.165, 0.0], [0.0, 0.0, 24.275]], "symbols": ["B", "N", "B", "N", "B", "N", "B", "N", "B", "N", "B", "N", "B", "N", "B", "N", "B", "N", "Mo", "Mo", "Mo", "Mo", "Mo", "Mo", "Mo", "Mo", "Mo", "Mo", "Mo", "Mo", "Mo", "Mo", "Mo", "Mo", "Mo", "Mo", "Mo", "Mo", "Mo", "Mo", "Mo", "Mo", "Mo", "Mo", "Mo", "Mo", "Mo", "Mo"], "positions_A": [[-20.486, 0.917, 16.841], [-20.479, 2.362, 16.948], [-17.986, 0.952, 17.116], [-17.986, 2.371, 17.244], [-19.213, 3.08, 16.958], [-19.217, 4.534, 16.969], [-15.485, 0.918, 16.836], [-15.493, 2.362, 16.945], [-16.76, 3.081, 16.956], [-16.755, 4.535, 16.966], [-12.974, 0.931, 17.134], [-12.988, 2.365, 17.198], [-14.224, 3.076, 16.934], [-14.219, 4.527, 16.972], [-10.5, 0.91, 16.938], [-10.506, 2.363, 16.974], [-11.75, 3.096, 17.137], [-11.736, 4.529, 17.203], [-2.338, 2.184, 14.703], [0.088, 0.012, 14.707], [-6.749, 2.094, 14.783], [-4.46, 0.056, 14.66], [-9.034, 0.056, 14.66], [-0.002, 2.172, 13.264], [-9.016, 2.174, 13.247], [-4.48, 2.175, 13.246], [-2.247, 0.008, 13.262], [-6.748, -0.003, 13.276], [-8.998, 0.0, 11.598], [-6.748, 2.165, 11.598], [-2.25, 2.165, 11.598], [-11.247, 2.165, 11.598], [-4.499, 0.0, 11.598], [-6.748, 0.0, 10.097], [-4.499, 2.165, 10.097], [-11.247, 0.0, 10.097], [-8.998, 2.165, 10.097], [-2.25, 0.0, 10.097], [-4.499, 0.0, 8.431], [-2.25, 2.165, 8.431], [-8.998, 0.0, 8.431], [-6.748, 2.165, 8.431], [0.0, 0.0, 8.431], [-2.25, 0.0, 7.053], [-11.247, 0.0, 7.053], [-6.748, 0.0, 7.053], [-4.499, 2.165, 7.053], [-8.998, 2.165, 7.053]]}}, {"contact_thickness": "7 planes", "contact_strains": [0.012, -0.0262], "area_A2": 48.69, "weight": 0.5, "values": {"electron_barrier_eV": 1.871, "hole_barrier_eV": 3.749, "work_function_of_slab_underside_eV": 3.956, "vacuum_level_change_on_adding_sheet_eV": -0.618, "rigid_work_of_separation_J_per_m2": 1.47, "spacing_between_outer_planes_A": 2.287}, "largest_force_eV_per_A": 0.019, "structure_from_learned_potential": {"cell_A": [[0.0, 4.329, 0.0], [-11.247, -2.165, 0.0], [0.0, 0.0, 25.87]], "symbols": ["B", "N", "B", "N", "B", "N", "B", "N", "B", "N", "B", "N", "B", "N", "B", "N", "B", "N", "Mo", "Mo", "Mo", "Mo", "Mo", "Mo", "Mo", "Mo", "Mo", "Mo", "Mo", "Mo", "Mo", "Mo", "Mo", "Mo", "Mo", "Mo", "Mo", "Mo", "Mo", "Mo", "Mo", "Mo", "Mo", "Mo", "Mo", "Mo", "Mo", "Mo", "Mo", "Mo", "Mo", "Mo", "Mo"], "positions_A": [[-14.261, 0.888, 18.563], [-14.262, 2.342, 18.55], [-11.732, 0.89, 18.34], [-11.726, 2.333, 18.53], [-12.989, 3.054, 18.322], [-12.995, 4.499, 18.522], [-9.241, 0.921, 18.744], [-9.237, 2.342, 18.868], [-10.464, 3.052, 18.576], [-10.461, 4.505, 18.56], [-6.737, 0.892, 18.537], [-6.737, 2.331, 18.644], [-8.007, 3.05, 18.592], [-7.999, 4.506, 18.649], [-4.234, 0.921, 18.743], [-4.238, 2.343, 18.87], [-5.47, 3.05, 18.608], [-5.475, 4.506, 18.653], [-2.139, 2.234, 16.285], [-0.103, 0.073, 16.285], [-6.746, 2.26, 16.321], [-4.45, -0.1, 16.47], [-9.032, -0.103, 16.472], [0.01, 2.181, 14.802], [-8.993, 2.164, 14.901], [-4.5, 2.163, 14.901], [-2.254, 0.015, 14.8], [-6.746, 0.011, 14.866], [-8.998, 0.0, 13.208], [-6.748, 2.165, 13.208], [-2.25, 2.165, 13.208], [-11.247, 2.165, 13.208], [-4.499, 0.0, 13.208], [-6.748, 0.0, 11.635], [-4.499, 2.165, 11.635], [-11.247, 0.0, 11.635], [-8.998, 2.165, 11.635], [-2.25, 0.0, 11.635], [-4.499, 0.0, 10.055], [-2.25, 2.165, 10.055], [-8.998, 0.0, 10.055], [-6.748, 2.165, 10.055], [0.0, 0.0, 10.055], [-2.25, 0.0, 8.386], [-11.247, 0.0, 8.386], [-6.748, 0.0, 8.386], [-4.499, 2.165, 8.386], [-8.998, 2.165, 8.386], [-11.247, 2.165, 7.0], [-8.998, 0.0, 7.0], [-4.499, 0.0, 7.0], [-2.25, 2.165, 7.0], [-6.748, 2.165, 7.0]]}, "structure_after_dft": {"cell_A": [[0.0, 4.329, 0.0], [-11.247, -2.165, 0.0], [0.0, 0.0, 25.87]], "symbols": ["B", "N", "B", "N", "B", "N", "B", "N", "B", "N", "B", "N", "B", "N", "B", "N", "B", "N", "Mo", "Mo", "Mo", "Mo", "Mo", "Mo", "Mo", "Mo", "Mo", "Mo", "Mo", "Mo", "Mo", "Mo", "Mo", "Mo", "Mo", "Mo", "Mo", "Mo", "Mo", "Mo", "Mo", "Mo", "Mo", "Mo", "Mo", "Mo", "Mo", "Mo", "Mo", "Mo", "Mo", "Mo", "Mo"], "positions_A": [[-14.277, 0.938, 18.561], [-14.27, 2.39, 18.561], [-11.743, 0.937, 18.369], [-11.728, 2.385, 18.496], [-12.999, 3.101, 18.371], [-13.014, 4.549, 18.497], [-9.25, 0.966, 18.739], [-9.242, 2.385, 18.88], [-10.464, 3.102, 18.559], [-10.471, 4.556, 18.558], [-6.747, 0.929, 18.512], [-6.747, 2.374, 18.574], [-8.015, 3.089, 18.598], [-8.01, 4.545, 18.61], [-4.244, 0.966, 18.739], [-4.252, 2.385, 18.881], [-5.478, 3.089, 18.598], [-5.484, 4.545, 18.609], [-2.171, 2.223, 16.257], [-0.078, 0.058, 16.256], [-6.748, 2.257, 16.271], [-4.487, -0.088, 16.377], [-9.006, -0.09, 16.378], [-0.003, 2.17, 14.792], [-9.0, 2.158, 14.849], [-4.496, 2.159, 14.849], [-2.245, 0.006, 14.793], [-6.748, 0.008, 14.823], [-8.998, 0.0, 13.208], [-6.748, 2.165, 13.208], [-2.25, 2.165, 13.208], [-11.247, 2.165, 13.208], [-4.499, 0.0, 13.208], [-6.748, 0.0, 11.65], [-4.499, 2.165, 11.65], [-11.247, 0.0, 11.65], [-8.998, 2.165, 11.65], [-2.25, 0.0, 11.65], [-4.499, 0.0, 10.062], [-2.25, 2.165, 10.062], [-8.998, 0.0, 10.062], [-6.748, 2.165, 10.062], [0.0, 0.0, 10.062], [-2.25, 0.0, 8.454], [-11.247, 0.0, 8.454], [-6.748, 0.0, 8.454], [-4.499, 2.165, 8.454], [-8.998, 2.165, 8.454], [-11.247, 2.165, 7.051], [-8.998, 0.0, 7.051], [-4.499, 0.0, 7.051], [-2.25, 2.165, 7.051], [-6.748, 2.165, 7.051]]}}], "notes_on_the_results": {"notes": ["in the second cell, the atoms of the sheet's lowest plane lie from 2.06 to 2.57 Å over the contact's top plane, and the barriers are means over places that differ by up to 0.52 eV", "the sheet is chemically bound, by over 1 J/m², so mixed states may lie in its gap, and the barriers only say where the free sheet's edges would lie"]}, "run_times": ["starting structure from the learned potential PET-MAD, 2 runs (48 to 53 atoms): 45 to 48 s each on 16 vCPUs (AMD EPYC, Intel Xeon).", "r²SCAN+rVV10 relaxation in our DFT code, 2 runs (48 to 53 atoms): 201 to 455 s each on 16 vCPUs (AMD EPYC).", "r²SCAN+rVV10 single point in our DFT code, 2 runs (48 to 53 atoms): 89 to 253 s each on 16 vCPUs (AMD EPYC, Intel Xeon).", "r²SCAN+rVV10 single points on the whole and its two parts in our DFT code, 2 runs (48 to 53 atoms): 56 to 90 s each on 16 vCPUs (AMD EPYC)."]}